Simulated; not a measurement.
{"formula": "MoFeIr6", "space_group": "P4/mmm", "property": "plasma frequency and Fermi velocity", "method": {"name": "r²SCAN", "program": "The DFT code and BoltzTraP2 26.3.1", "known_error": "In our tests on 28 metals, its plasma frequencies missed the measured ones by 13% in the median and were mostly too high, most of all in the magnets Fe and FeSn, at 1.7 and 2.6 times the measured."}, "notes": ["BoltzTraP2 interpolated the bands from 2754 irreducible k-points. The sums over the Fermi surface are at 300 K, without spin–orbit coupling. The plasma frequency is Drude's, unscreened. All electrons are taken to have one mean free path λ, which isn't calculated. Correlations that make electrons heavier are left out.", "These are the figures of the magnetic order that is given, and can change much with that order.", "The remaining notes are on the crystal's structure and ground state.", "r²SCAN can give a metal moments that are too large, or that the real one lacks, and can choose the wrong order."], "values": {"plasma_frequency_eV": 4.32, "rms_fermi_velocity_1e5_m_per_s": 4.22, "resistivity_times_mean_free_path_1e-16_ohm_m2": 12.6, "lowest_plasma_frequency_eV": 4.15, "highest_plasma_frequency_eV": 4.41, "resistivity_times_mean_free_path_along_best_axis_1e-16_ohm_m2": 11.9, "resistivity_times_mean_free_path_along_worst_axis_1e-16_ohm_m2": 14.0}, "structure": {"cell": {"a": 3.838, "c": 7.681}, "sites": [["Mo", "1a", 0, 0, 0], ["Fe", "1b", 0, 0, 0.5], ["Ir", "1c", 0.5, 0.5, 0], ["Ir", "1d", 0.5, 0.5, 0.5], ["Ir", "4i", 0, 0.5, 0.2479]], "relaxed_in": "r²SCAN", "starting_structure": "a calculated one from the Alexandria database"}, "ground_state": {"method": "r²SCAN", "program": "dft", "energy_above_hull_meV_per_atom": 0, "magnetic_order": "antiferromagnetic"}, "notes_on_the_results": {"notes": ["The plasma frequency is 4.41 eV in the ab plane and 4.15 along c, with a root mean square of 4.32. On their own k-mesh, these sums have 0.57 states per eV and atom at the Fermi level.", "The resistivity times λ is 11.9 × 10⁻¹⁶ Ω m² in the ab plane and 14.0 along c, with a harmonic mean of 12.6."]}, "run_times": {"this_property": ["r²SCAN single point with band energies, 19 runs (16 atoms, 400 k-points, spin-polarised): from 37 s (bands at 72 k-points) to 94 s (bands at 320 k-points) on 16 vCPUs, summing to 21 min.", "BoltzTraP2, band interpolation and Boltzmann transport, 5 runs (16 atoms): from 5 s (28 bands, 72 irreducible k-points) to 52 s (30 bands, 2,754 irreducible k-points) on 4 vCPUs (Intel Xeon), summing to 88 s.", "Together these used 5.8 vCPU-hours."]}}